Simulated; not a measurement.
{"subject": "Diffusion of one C adatom on Ni(111)", "series": ["Adatoms on Ni(111), in which the adatom changes", "C adatoms on metals' close-packed faces, in which the substrate's metal changes"], "substrate": "The cell has Ni₆₄ and one adatom, in 10.05 × 10.05 Å at 60°, and is 22.0 Å high. It was cut from the fcc crystal (a = 3.554 Å in RPBE), with close-packed rows along x, and its lowest 32 atoms are held. In RPBE the slab's moments of over 0.3 μB are all parallel. The clean slab was relaxed in each semilocal method, also from one random shake, which found nothing lower by over 0.02 eV. No other reconstruction was tried, whatever the real face does.", "method": {"RPBE": "Plane-wave PAW in the DFT code, with a cutoff of 420 eV (the middle of a smooth one), 3 × 3 k-points centred on Γ, Gaussian smearing of 0.15 eV extrapolated to zero, and a dipole correction. Spin is collinear, with a free moment. Each site and saddle is converged to 0.03 eV/Å on DFT's own forces, and each saddle's DFT curvature along its path is negative or nearly zero, unless a doubt says otherwise. Forces had an SCF tolerance of 1e-6 eV an atom, which is looser than the default. Each energy had the default, and the program's search for lower electronic states. In a magnetic slab that search keeps the order of the slab's moments.", "r²SCAN+rVV10": "Converged in the same way at its own lattice constant (-2.5%), with a cutoff of 510 eV. Its points began at RPBE's, and it had no search of its own for other sites or paths.", "search": "The learned potential PET-OMat-S v1.0.0, corrected to this case's 8 RPBE points, proposed the structures. From 6 unlike places it found 2 sites and traced 2 paths between sites. Exchange with the surface's atoms isn't covered. Every energy here is DFT's, but which sites a saddle joins, and the stability of each point in other directions, rest on that corrected potential.", "left_out": "The energies have no zero-point or thermal part, and no spin–orbit coupling. The cell is neutral, and the surface has no defects but those named."}, "known_errors": ["Against 87 measured barriers on flat faces, mostly of metals, r²SCAN+rVV10's median error is 26% (0.08 eV), more often too high than too low, which misses our mark of 20%. Between cases that share an adatom or a substrate and differ by over 0.1 eV, it has the right order in 169 of 186 pairs, with a mean error of 47% of the mean difference. The measurements have errors too, and those of different laboratories sometimes differ severalfold. On the 67 that all three have, the median errors are 25% in r²SCAN+rVV10, 26% in PBEsol and 19% in RPBE.", "Against 26 measured adsorption energies of metal atoms, nearly all on metals, r²SCAN+rVV10's median error is 26% (0.53 eV; always guessing the measured median gives 15%), and it binds too strongly in 21. That misses our mark of 10%.", "A harder search from other starts, begun on another potential, was made for 24 random cases of this sort. It changed none of 31 barriers by over 0.03 eV, and 2 more had a value in only one of the searches. Rearranged structures are only met by chance, and it met one over 0.1 eV below the usual search's lowest in 1 of those cases. In one its lowest site was 1.6 eV (20%) higher.", "In 15 random cases on flat metals, two more layers with a finer k-mesh and more vacuum changed barriers by a mean of 0.01 eV (2% of their mean size) and at most 0.03 eV, and adsorption energies by a mean of 0.04 eV (1% or less of their mean size) and at most 0.14 eV. In 1 case the larger cell gave no barrier. In one more the two cells' lowest sites were unlike structures, 2.8 eV apart.", "In 11 random cases on flat metals, a wider cell changed barriers by a mean of 0.01 eV (3% of their mean size) and at most 0.07 eV, and adsorption energies by a mean of 0.04 eV (1% of their mean size) and at most 0.11 eV. In one more the two cells' lowest sites were unlike structures, 1.1 eV apart."], "meanings": "An adsorption energy is from the clean slab and the free atom, and is negative where the atom binds. A barrier for hopping is the highest saddle on the lowest route that was found from the adatom's lowest site to a copy of it, less that site's energy. A structure counts as rearranged, and not as a site, if an atom of the slab has left its place, or if the adatom lies over 2 Å below where it would touch the slab from above (by covalent radii).", "energies_eV": {"barrier for hopping, in the easiest direction": {"RPBE": 0.303, "r²SCAN+rVV10": 0.358}, "adsorption energy": {"RPBE": -6.419, "r²SCAN+rVV10": -6.657}}, "rates_per_second": {"about": "At 25, 100, 250 and 400 °C, for crossing one copy of that saddle from the site that its barrier counts from, by transition-state theory with no tunnelling or recrossing. Every method takes RPBE's prefactors, which treat the adatom alone, on a held slab, as a quantum harmonic oscillator. The prefactors haven't been checked against measurements, and an error of 0.1 eV in a barrier changes a rate 49-fold at 25 °C and 5.6-fold at 400 °C.", "hopping, in the easiest direction": {"prefactor": "1.5e13, 1.4e13, 1.4e13, 1.4e13 (from vibrations of 16.0, 16.1 and 16.4 THz at the site, and 13.8 and 22.7 THz across the saddle)", "RPBE": "1.1e8, 1.2e9, 1.7e10, 7.4e10", "r²SCAN+rVV10": "1.3e7, 2.1e8, 4.9e9, 2.9e10"}}, "routes_in_RPBE": {"barrier for hopping, in the easiest direction": "Routes of this height span the whole plane. On the corrected potential one of them has 2 moves, of 1.5 and 1.5 Å, and advances by (-2.5, 0.0) Å."}, "sites_and_saddles_in_RPBE": {"lowest site": {"place": "an hcp hollow (above an atom of the second layer)", "nearest_neighbours_A": "3 Ni at 1.77", "height_over_the_clean_slab's_outermost_atom_A": 0.99, "most_displaced_atom_of_the_slab": "Ni, by 0.10 Å", "adatom's_Bader_charge_e": -0.57, "adatom's_Hirshfeld_moment_muB_along_the_top_layer's": -0.03, "change_in_the_work_function_eV": 0.14, "atoms_around_the_adatom_A": "C 0.00 0.00 0.00; Ni 1.31 0.76 -0.92; Ni -1.31 0.76 -0.91; Ni 0.00 -1.51 -0.92; Ni 0.00 0.00 -3.04; Ni 2.55 -1.47 -1.00; Ni 0.00 2.94 -1.00; Ni -2.55 -1.47 -1.00; Ni 2.50 0.00 -3.01; Ni 1.25 -2.17 -3.01; Ni -1.25 -2.17 -3.01; Ni 1.25 2.17 -3.01; Ni -2.50 0.00 -3.01; Ni -1.25 2.17 -3.01; Ni 3.79 0.73 -0.99; Ni 2.53 2.92 -0.99; Ni 1.26 -3.65 -0.99; Ni -1.27 -3.65 -0.99; Ni -2.53 2.92 -0.99; Ni -3.79 0.73 -0.99"}, "saddle of the hop": {"energy_over_the_lowest_site_eV": 0.303, "place": "a bridge", "nearest_neighbours_A": "1 Ni at 1.73, 1 Ni at 1.74, 1 Ni at 1.95", "height_over_the_clean_slab's_outermost_atom_A": 0.82, "most_displaced_atom_of_the_slab": "Ni, by 0.27 Å", "adatom's_Bader_charge_e": -0.63, "adatom's_Hirshfeld_moment_muB_along_the_top_layer's": -0.03, "change_in_the_work_function_eV": 0.12, "adatom's_rough_share_of_the_motion_along_the_path": 0.68, "atoms_around_the_adatom_A": "C 0.00 0.00 0.00; Ni -0.66 1.38 -0.81; Ni 0.87 -1.27 -0.81; Ni -1.59 -0.92 -0.67; Ni 1.81 1.04 -0.70; Ni 0.71 0.41 -2.85; Ni -0.52 -1.76 -2.85; Ni -1.79 0.43 -2.85; Ni -0.53 -3.29 -0.83; Ni -3.12 1.18 -0.83; Ni 0.73 3.39 -0.83; Ni 3.30 -1.06 -0.83; Ni -0.52 2.63 -2.88; Ni 2.01 -1.76 -2.88; Ni -1.82 3.40 -0.82; Ni 2.04 -3.28 -0.82"}, "other site 1": {"energy_over_the_lowest_site_eV": 0.056, "place": "an fcc hollow (above no atom of the second layer)", "nearest_neighbours_A": "3 Ni at 1.77", "height_over_the_clean_slab's_outermost_atom_A": 1.05, "most_displaced_atom_of_the_slab": "Ni, by 0.12 Å", "adatom's_Bader_charge_e": -0.56, "adatom's_Hirshfeld_moment_muB_along_the_top_layer's": -0.04, "change_in_the_work_function_eV": 0.16, "atoms_around_the_adatom_A": "C 0.00 0.00 0.00; Ni -1.30 -0.75 -0.94; Ni 0.00 1.50 -0.94; Ni 1.30 -0.75 -0.94; Ni 0.00 -2.95 -1.06; Ni 2.55 1.47 -1.06; Ni -2.55 1.47 -1.06; Ni 0.00 -1.45 -3.08; Ni 1.25 0.72 -3.08; Ni -1.25 0.72 -3.08; Ni 3.78 -0.73 -1.06; Ni 2.52 -2.91 -1.06; Ni -2.52 -2.91 -1.06; Ni -1.26 3.64 -1.06; Ni 1.26 3.64 -1.06; Ni -3.78 -0.73 -1.06"}}, "clean_surface": {"work_function_eV": {"RPBE": 4.86, "r²SCAN+rVV10": 4.98}, "top_layer's_d_band_centre_from_the_Fermi_level_eV": {"RPBE": {"Ni": -1.41}}, "largest_Hirshfeld_moment_of_an_atom_muB": {"RPBE": 0.71, "r²SCAN+rVV10": 0.84}}, "free_atom": {"moment_muB": {"RPBE": 2.0, "r²SCAN+rVV10": 2.0}}, "run_times": ["r²SCAN+rVV10 relaxation of a bulk metal in the DFT code (1 atoms): 9 s on 8 vCPUs (AMD EPYC).", "r²SCAN+rVV10 relaxation of a clean slab (64 atoms): 390 s on 16 vCPUs (AMD EPYC).", "RPBE relaxation of a bulk metal in the DFT code (1 atoms): 8 s on 8 vCPUs (AMD EPYC).", "RPBE relaxation of a clean slab, 2 runs (64 atoms): 31 to 157 s each on 16 vCPUs (AMD EPYC).", "search for sites and paths on the learned potential PET-OMat-S v1.0.0 (65 atoms): 73 s on 8 vCPUs (AMD EPYC).", "RPBE single points that steer the search in the DFT code, 2 runs (65 atoms): 123 to 149 s each on 16 vCPUs (Intel Xeon).", "search for sites and paths on the learned potential PET-OMat-S v1.0.0, corrected to the DFT points so far, 3 runs (65 atoms): 54 to 150 s each on 8 vCPUs (AMD EPYC).", "RPBE points that settle a minimum, and its search for lower states, in the DFT code, 2 runs (65 atoms): 162 to 321 s each on 16 vCPUs (AMD EPYC 9755, Intel Xeon).", "RPBE points that settle a saddle, and its search for lower states, in the DFT code (65 atoms): 330 s on 16 vCPUs (Intel Xeon 6975P-C).", "RPBE single point of a clean slab, with the search for lower states, in the DFT code (64 atoms): 146 s on 16 vCPUs (AMD EPYC).", "RPBE states of a free atom in the DFT code (1 atoms): 84 s on 8 vCPUs (AMD EPYC 9755).", "RPBE single points for the adatom's vibrations in the DFT code, 2 runs (65 atoms): 384 to 801 s each on 16 vCPUs (Intel Xeon, Intel Xeon 6975P-C).", "r²SCAN+rVV10 single point of a clean slab, with the search for lower states, in the DFT code (64 atoms): 299 s on 16 vCPUs (AMD EPYC).", "r²SCAN+rVV10 states of a free atom in the DFT code (1 atoms): 70 s on 8 vCPUs (Intel Xeon).", "r²SCAN+rVV10 points that settle a minimum, and its search for lower states, in the DFT code, 2 runs (65 atoms): 903 to 1,553 s each on 16 vCPUs (Intel Xeon).", "r²SCAN+rVV10 points that settle a saddle, and its search for lower states, in the DFT code (65 atoms): 1,144 s on 16 vCPUs (AMD EPYC 9755)."]}